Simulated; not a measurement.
{"formula": "KZnF3", "space_group": "Pm-3m", "property": "relaxed structure and ground state", "method": {"name": "optB86b-vdW", "program": "VASP 6.6.1", "in_general": "The crystal is relaxed with density functional theory in VASP, a plane-wave PAW code, using optB86b-vdW, a nonlocal van der Waals functional, with spin. DFT starts from a learned potential's guess (PET-MAD or PET-OMat) where that lies near the starting structure, and from the starting structure too where the guess goes far. A few collinear magnetic orders are tried wherever a moment survives, and the relaxation keeps the starting symmetry unless such an order lowers it. All this is at 0 K, for perfectly ordered crystals, without zero-point energy, spin–orbit coupling or a Hubbard U. VASP gives the energies, forces and stresses, and our own optimiser moves the atoms and the cell, with the stress corrected for the finite cutoff."}, "values": {"volume_Å3_per_atom": 13.53, "density_g_per_cm3": 3.96, "formation_energy_eV_per_atom": -2.696, "band_gap_eV": 3.83, "least_direct_gap_eV": 5.54, "magnetic_order": "none"}, "structure": {"cell": {"a": 4.075}, "sites": [["K", "1a", 0, 0, 0], ["Zn", "1b", 0.5, 0.5, 0.5], ["F", "3c", 0, 0.5, 0.5]], "relaxed_in": "optB86b-vdW", "starting_structure": "a measured one from the Crystallography Open Database", "before_relaxation": {"space_group": "Pm-3m", "cell": {"a": 4.05}, "sites": [["K", "1a", 0, 0, 0], ["Zn", "1b", 0.5, 0.5, 0.5], ["F", "3c", 0, 0.5, 0.5]]}}, "measured": ["Measured at an unlisted temperature: a = 4.050 Å (Wyckoff, The Structure of Crystals, second edition, 1931; COD 5910077). Cells that old were often given in kX units, and so may be 0.2% too short. The relaxed volume is 1.9% larger."], "notes_on_the_results": {"notes": ["Relaxed KZnF₃: space group Pm-3m, 5 atoms in the primitive cell, 13.53 Å³ per atom, 3.96 g/cm³", "Neighbours: K has 12 F at 2.88 Å [KF₁₂ cuboctahedron]. Zn has 6 F at 2.04 Å [ZnF₆ octahedron]. F has 2 Zn at 2.04 Å (180° apart) and 4 K at 2.88 Å. The shortest K–Zn distance is 3.53 Å.", "Formation energy: −2.696 eV per atom, from bcc K (space group Im-3m), hcp Zn (space group P6_3/mmc) and F₂ molecules.", "Magnetism: no moments survive from a start with parallel spins.", "Band gap (optB86b-vdW): 3.83 eV, indirect, from R to Γ. The least direct gap is 5.54 eV, at Γ."]}, "run_times": {"this_calculation": ["VASP, optB86b-vdW single point, 2 runs (5 atoms): 15 s (5×5×5 k-mesh, spin-polarised, light settings) and 30 s (250 k-points) on 16 vCPUs.", "The learned potential PET-OMat, finite-difference Hessian to precondition DFT's relaxation (5 atoms): 12 s on 4 vCPUs (AMD EPYC).", "VASP, optB86b-vdW relaxation (5 atoms, 5×5×5 k-mesh, 3 steps): 35 s on 16 vCPUs (AMD EPYC).", "VASP, optB86b-vdW single point with band energies (5 atoms, 128 k-points, bands at 52 k-points): 39 s on 16 vCPUs (AMD EPYC).", "Together these used 33 vCPU-minutes."]}}